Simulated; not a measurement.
{"formula": "Cs2YCuI6", "space_group": "C2/m", "property": "Bader charges", "method": {"name": "r²SCAN+rVV10, with Bader's analysis of the density", "program": "our DFT code", "known_error": "In our tests on over 100 crystals, our DFT code's and VASP's mean charges of an element differed by 0.01 e in the median, and by about 0.3 e at most, in perchlorates, where our DFT code's match a calculation with all the electrons."}, "notes": ["Sites are numbered by element in the order of the structure's list, and are given only where an element's atoms differ by 0.05 e or more.", "A Bader charge is not an oxidation state: in a salt it's usually smaller, and in an alloy it also counts how the atoms share the space.", "Our own script averages the atoms' charges, and gives any maximum of the density on a bond between two like atoms of a non-metal or metalloid to those atoms.", "The values leave out spin–orbit coupling.", "The remaining notes are on the crystal's structure and ground state.", "r²SCAN binds monovalent Cu in halides too weakly against divalent Cu and the metal, by 0.3 to 0.5 eV for each Cu atom in our tests against measurement. So it makes the real CuCl, CuBr and CuI unstable, and halides with less Cu too stable.", "r²SCAN+rVV10 puts Cu's and Ag's filled d levels too high, so such a compound's gap is typically 1 to 2 eV too narrow, and can close."], "values": {"mean_charges_e": {"Cs": 0.84, "Y": 1.96, "Cu": 0.48, "I": -0.68}, "charges_of_unlike_sites_e": {"I1": -0.72, "I2": -0.7, "I3": -0.63}, "mean_basin_volumes_Å3": {"Cs": 40.5, "Y": 15.9, "Cu": 15.6, "I": 49.1}}, "structure": {"cell": {"a": 10.966, "b": 12.5, "c": 7.997, "beta": 132.03}, "sites": [["Cs", "4g", 0, 0.2554, 0], ["Y", "2c", 0, 0, 0.5], ["Cu", "2d", 0, 0.5, 0.5], ["I", "4h", 0, 0.242, 0.5], ["I", "4i", 0.2005, 0, 0.9981], ["I", "4i", 0.3193, 0, 0.5972]], "relaxed_in": "r²SCAN+rVV10", "starting_structure": "a calculated one from the Alexandria database"}, "ground_state": {"method": "r²SCAN+rVV10", "program": "our DFT code", "energy_above_hull_meV_per_atom": 57, "magnetic_order": "none"}, "run_times": {"this_property": ["Our DFT code, r²SCAN+rVV10 single point with Bader charges (10 atoms, 5×5×5 k-mesh): 19 s on 16 vCPUs (Intel Xeon)."]}}